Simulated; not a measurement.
{"formula": "CsZnZrTe3", "space_group": "P2_1/m", "property": "relaxed structure and formation energy", "method": {"name": "r²SCAN+rVV10", "program": "dft", "known_error": "On compounds with a large volume per atom in our tests, it missed measured formation enthalpies by 0.06 eV per atom and volumes by 1.7% on average. Its competing phases and elements may have used any of our builds. Put on one zero, their energies agreed within 0.13 meV per atom in nine of ten, but about one magnetic run in fifty ended in another state."}, "notes": ["A learned potential took the relaxation's first steps, and DFT finished it. No distortion of lower symmetry was looked for, except any that an order of spins or orbitals brings, so the crystal may be unstable against one.", "The values with spin–orbit coupling rest on a further run, with no atom moved and the spins started along c. All the others leave it out.", "The hull is built from a list of measured and predicted phases of these elements, in the same method. Most of those were relaxed by a learned potential and then loosely by DFT, which in a few left the potential's cell as it was.", "In our tests the cohesive energies of 22 transition metals missed by 0.4 eV per atom on average, and a compound carries its elements' errors in proportion.", "A label such as Te1 counts that element's sites, in the structure's order.", "The formation energy is relative to bcc Cs, hcp Zn, ω-Zr (lower in r²SCAN+rVV10 than its usual form) and trigonal Te.", "Our list of phases has no other structure of this formula, so none was compared.", "r²SCAN+rVV10 can give a metal moments that are too large, or that the real one lacks, and can choose the wrong order."], "caution": "Some of these results are doubtful; see the notes after them.", "structure": {"cell": {"a": 10.106, "b": 4.224, "c": 10.589, "beta": 113.88}, "sites": [["Cs", "2e", 0.1986, 0.25, 0.2453], ["Zn", "2e", 0.0799, 0.25, 0.6033], ["Zr", "2e", 0.6389, 0.25, 0.1197], ["Te", "2e", 0.1445, 0.25, 0.8678], ["Te", "2e", 0.5288, 0.25, 0.8231], ["Te", "2e", 0.7876, 0.25, 0.4479]], "relaxed_in": "r²SCAN+rVV10", "before_relaxation": {"source": "a calculated one from the Open Quantum Materials Database", "space_group": "P2_1/m", "cell": {"a": 10.217, "b": 4.212, "c": 10.814, "beta": 114.54}, "sites": [["Cs", "2e", 0.2024, 0.25, 0.2466], ["Zn", "2e", 0.0782, 0.25, 0.6037], ["Zr", "2e", 0.644, 0.25, 0.1224], ["Te", "2e", 0.1409, 0.25, 0.866], ["Te", "2e", 0.5302, 0.25, 0.8307], ["Te", "2e", 0.7823, 0.25, 0.4418]]}}, "values": {"formation_energy_eV_per_atom": -0.978, "energy_above_hull_meV_per_atom": 35, "cohesive_energy_eV_per_atom": 3.64, "band_gap_eV": 0.0, "states_at_fermi_level_per_eV_per_atom": 0.13, "unenhanced_sommerfeld_coefficient_mJ_per_K2_per_mol_of_atoms": 0.31, "density_g_per_cm3": 5.4, "volume_Å3_per_atom": 34.45, "magnetic_order": "antiferromagnetic", "kind_of_order_is_decided_in_this_method": true, "net_moment_μB_per_formula_unit": 0.0, "formation_energy_with_spin_orbit_eV_per_atom": -0.971, "band_gap_with_spin_orbit_eV": 0.0, "states_at_fermi_level_with_spin_orbit_per_eV_per_atom": 0.13, "dimensions_of_bonding": 3, "is_polar": false, "nearest_neighbours_Å": {"Zn–Te": 2.61, "Zr–Te": 2.88, "Cs–Te": 3.77}, "neighbours": {"Cs": "7 Te at 3.77 to 3.83 Å", "Zn": "4 Te (1 at 2.61, 2 at 2.67 and 1 at 2.74 Å) and 2 Zn at 3.00 Å [ZnTe₄ tetrahedron, angles 104 to 113°]", "Zr": "6 Te at 2.88 to 3.18 Å and 2 Zr at 3.61 Å [ZrTe₆ octahedron, uneven bonds, angles 80 to 103°]", "Te1": "1 Zn at 2.61 Å, 2 Zr at 3.01 Å and 3 Cs (1 at 3.81 and 2 at 3.82 Å)", "Te2": "3 Zr (1 at 2.88 and 2 at 2.92 Å) and 2 Cs at 3.77 Å", "Te3": "3 Zn (2 at 2.67 and 1 at 2.74 Å), 1 Zr at 3.18 Å and 2 Cs at 3.83 Å"}, "shortest_distances_of_other_pairs_Å": {"Zn–Zr": 3.79}, "lowest_mixture_of_other_formulas": [{"formula": "Cs2Zn3Te4", "space_group": "Ibam", "share_of_atoms": 0.481, "formation_energy_eV_per_atom": -0.86, "structure_is_by_analogy": true}, {"formula": "CsZr5Te8", "space_group": "C2/m", "share_of_atoms": 0.423, "formation_energy_eV_per_atom": -1.147, "structure_is_from": "Alexandria"}, {"formula": "Cs2ZrTe3", "space_group": "P2_1/c", "share_of_atoms": 0.088, "formation_energy_eV_per_atom": -1.27, "structure_is_by_analogy": true}, {"formula": "Zr5Zn39", "space_group": "C2/m", "share_of_atoms": 0.007, "formation_energy_eV_per_atom": -0.206, "structure_is_from": "the Materials Project"}], "energy_above_that_mixture_meV_per_atom": 35}, "notes_on_the_results": {"notes": ["The states at the Fermi level are averaged over about 0.1 eV. Its bands overlap so little that this average may be what gives it most of them, so they and the Sommerfeld coefficient are only rough.", "Through its 4 Te, Zn shares edges with 2 Zn and 2 Zr, and corners with 2 Zn (Zn–Te–Zn 104°) and 1 Zr. Through its 6 Te, Zr shares edges with 2 Zn and 4 Zr, and a corner with 1 Zn. That count leaves out Cs.", "Any gap is under 0.05 eV, as the valence and conduction bands touch or nearly do.", "With spin–orbit coupling it has no gap, as the valence and conduction bands overlap by at least 0.02 eV. Without it there is none, as they overlap by at least 0.02 eV. The two overlaps come from different k-points, so a change in them needn't all be the coupling's.", "Its bands, in r²SCAN+rVV10, touch or overlap only slightly, and that functional can close a real gap."]}, "run_times": {"relaxation_and_ground_state": ["The learned potential PET-MAD, first guess at the structure, which DFT may not use (12 atoms): 8 s on 4 vCPUs (AMD EPYC).", "r²SCAN+rVV10 single point (12 atoms, 24 k-points, spin-polarised): 51 s on 4 vCPUs (Intel Xeon).", "r²SCAN+rVV10 single point, 17 runs: from 10 s (12 atoms, 120 k-points, light settings) to 1.8 min (48 atoms, 32 k-points, spin-polarised, light settings) on 16 vCPUs, summing to 12 min.", "r²SCAN+rVV10 relaxation (12 atoms, 100 k-points, spin-polarised, 6 steps): 60 s on 16 vCPUs (Intel Xeon).", "r²SCAN+rVV10 single point (12 atoms, 120 k-points, spin-polarised, light settings): 3.7 min on 16 vCPUs (Intel Xeon).", "r²SCAN+rVV10 single point with band energies, 3 runs (24 atoms, 120 k-points, spin-polarised): from 78 s (bands at 20 k-points) to 90 s (bands at 18 k-points) on 16 vCPUs, summing to 4.2 min.", "r²SCAN+rVV10 single point with density of states (24 atoms, 30 k-points, 240-point k-mesh for the density of states, spin-polarised): 2.8 min on 16 vCPUs (Intel Xeon).", "r²SCAN+rVV10+SOC single point with density of states (24 atoms, 30 k-points, 240-point k-mesh for the density of states): 36 min on 16 vCPUs (Intel Xeon).", "r²SCAN+rVV10+SOC single point with band energies (24 atoms, 30 k-points, bands at 13 k-points): 2.6 min on 16 vCPUs (Intel Xeon).", "Together these used 17 vCPU-hours."]}}